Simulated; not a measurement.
{"formula": "Rb8Tl11", "space_group": "R-3c", "property": "magnetic ground state among collinear orders", "method": {"name": "r²SCAN", "program": "dft", "known_error": "On metals with no moment on V to Ni or in an f shell in our tests, it told rightly whether a magnet has a net moment or is an antiferromagnet in 4 of 7, gave moments to 7 of 18 that have no magnetic order, and made weak magnets' moments several times too large. Its competing phases and elements may have used any of our builds. Put on one zero, their energies agreed within 0.13 meV per atom in nine of ten, but about one magnetic run in fifty ended in another state."}, "notes": ["The values with spin–orbit coupling rest on a further run, with no atom moved and the spins started along c. All the others leave it out.", "The polarisation is averaged over about 0.1 eV."], "caution": "Some of these results are doubtful; see the notes after them.", "values": {"magnetic_order": "ferromagnetic", "kind_of_order_is_decided_in_this_method": false, "net_moment_μB_per_formula_unit": 0.78, "magnetisation_T": 0.011, "spin_polarisation_at_fermi_level_percent": 10, "with_spin_orbit": {"net_spin_moment_μB_per_formula_unit": 0.01}, "without_it_on_the_same_k_points": {"net_spin_moment_μB_per_formula_unit": 0.55}, "list_of_orders": [{"order": "parallel spins", "energy_meV_per_magnetic_atom": 0}, {"order": "no moments", "energy_meV_per_magnetic_atom": 1.8}]}, "structure": {"cell": {"a": 10.4, "c": 52.963}, "sites": [["Rb", "12c", 0, 0, 0.0785], ["Rb", "36f", 0.0327, 0.3011, 0.1446], ["Tl", "12c", 0, 0, 0.1997], ["Tl", "18e", 0.788, 0, 0.25], ["Tl", "36f", 0.0067, 0.2893, 0.2194]], "relaxed_in": "r²SCAN", "starting_structure": "a calculated one from the Materials Project"}, "ground_state": {"method": "r²SCAN", "program": "dft", "energy_above_hull_meV_per_atom": 0}, "notes_on_the_results": {"notes": ["By their coarse meshes of k-points, the list's energies can be several meV off.", "The magnetic order is undecided, since the lowest states are too close to rank with confidence. One of them has no moments, and the values are for another. The moment lies between the atoms. DFT often gives a metal weak moments that the real one lacks, so this one's may not be real.", "No state is clearly lower than this one, of those found from nine collinear starts. The list's distances and energies, per magnetic atom, are from rougher runs with fewer k-points, on the structure relaxed from parallel spins. With the two compared states relaxed and with the full k-points, the best other state lies 1.4 meV per magnetic atom higher. Most of the moment lies outside the spheres of the atoms that count as magnetic, so these energies aren't couplings between those atoms' spins. One rougher run, whose opposed spins are slight within the atomic spheres, ended 0.6 meV per magnetic atom below parallel spins, and isn't counted among the other states. The atoms that count as magnetic here are all of the Rb and 8/11 of the Tl.", "It isn't a half-metal: the minority spin has a gap of 0.57 eV, but the Fermi level lies 0.08 eV above it.", "Its states at the Fermi level have no value with spin–orbit coupling, since the ground state and the further runs with it and without it don't all have the same net moment, which may or may not be the coupling's doing.", "The moments vanish in a run with spin–orbit coupling, so the magnetic order that is given may exist only without it."]}}